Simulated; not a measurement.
{"formula": "Ti3Ir2Zn", "space_group": "P4/mmm", "property": "relaxed structure and formation energy", "method": {"name": "r²SCAN", "program": "dft", "known_error": "On alloys and other crystals with few anions or none in our tests, it missed measured formation enthalpies by 0.05 eV per atom and volumes by 1.5% on average. Its competing phases and elements may have used any of our builds. Put on one zero, their energies agreed within 0.13 meV per atom in nine of ten, but about one magnetic run in fifty ended in another state."}, "notes": ["A learned potential took the relaxation's first steps, and DFT finished it. No distortion of lower symmetry was looked for, except any that an order of spins or orbitals brings, so the crystal may be unstable against one.", "The values with spin–orbit coupling rest on a further run, with no atom moved. All the others leave it out.", "The hull is built from a list of measured and predicted phases of these elements, in the same method. Most of those were relaxed by a learned potential and then loosely by DFT, which in a few left the potential's cell as it was.", "In our tests the cohesive energies of 22 transition metals missed by 0.4 eV per atom on average, and a compound carries its elements' errors in proportion.", "The states at the Fermi level are averaged over about 0.1 eV.", "A label such as Ti1 counts that element's sites, in the structure's order.", "The formation energy is relative to ω-Ti (lower in r²SCAN than its usual form), fcc Ir and hcp Zn.", "Our list of phases has no other structure of this formula, so none was compared."], "structure": {"cell": {"a": 3.174, "c": 8.937}, "sites": [["Ti", "1a", 0, 0, 0], ["Ti", "2g", 0, 0, 0.3292], ["Ir", "2h", 0.5, 0.5, 0.1667], ["Zn", "1d", 0.5, 0.5, 0.5]], "relaxed_in": "r²SCAN", "before_relaxation": {"source": "a calculated one from the Alexandria database", "space_group": "P4/mmm", "cell": {"a": 3.189, "c": 9.013}, "sites": [["Ti", "1a", 0, 0, 0], ["Ti", "2g", 0, 0, 0.3283], ["Ir", "2h", 0.5, 0.5, 0.1667], ["Zn", "1d", 0.5, 0.5, 0.5]]}}, "values": {"formation_energy_eV_per_atom": -0.674, "energy_above_hull_meV_per_atom": 72, "cohesive_energy_eV_per_atom": 5.64, "band_gap_eV": 0.0, "states_at_fermi_level_per_eV_per_atom": 0.88, "unenhanced_sommerfeld_coefficient_mJ_per_K2_per_mol_of_atoms": 2.07, "density_g_per_cm3": 10.95, "volume_Å3_per_atom": 15.0, "magnetic_order": "none", "formation_energy_with_spin_orbit_eV_per_atom": -0.67, "band_gap_with_spin_orbit_eV": 0.0, "states_at_fermi_level_with_spin_orbit_per_eV_per_atom": 0.9, "dimensions_of_bonding": 3, "is_polar": false, "nearest_neighbours_Å": {"Ti–Ir": 2.67, "Ti–Zn": 2.71}, "neighbours": {"Ti1": "8 Ir at 2.69 Å and 6 Ti (2 at 2.94 and 4 at 3.17 Å)", "Ti2": "4 Ir at 2.67 Å, 4 Zn at 2.71 Å and 6 Ti (1 at 2.94, 1 at 3.05 and 4 at 3.17 Å)", "Ir": "8 Ti (4 at 2.67 and 4 at 2.69 Å), 1 Zn at 2.98 Å and 1 Ir at 2.98 Å", "Zn": "8 Ti at 2.71 Å, 2 Ir at 2.98 Å and 4 Zn at 3.17 Å"}, "lowest_mixture_of_other_formulas": [{"formula": "TiIr", "space_group": "Cmmm", "share_of_atoms": 0.5, "formation_energy_eV_per_atom": -0.957, "structure_is_from": "OQMD"}, {"formula": "Ti2Ir", "space_group": "I4/mmm", "share_of_atoms": 0.25, "formation_energy_eV_per_atom": -0.781, "structure_is_by_analogy": true}, {"formula": "TiZn2", "space_group": "P6_3/mmc", "share_of_atoms": 0.25, "formation_energy_eV_per_atom": -0.29, "structure_is_from": "the Materials Project"}], "energy_above_that_mixture_meV_per_atom": 72}, "notes_on_the_results": {"notes": ["No lower state came from starting with parallel or opposed spins. The first, coarse run had moments, which died in the relaxation."]}, "run_times": {"relaxation_and_ground_state": ["The learned potential PET-MAD, first guess at the structure, which DFT may not use (6 atoms): 11 s on 4 vCPUs (AMD EPYC).", "r²SCAN single point, 20 runs: from 6 s (6 atoms, 384 k-points, light settings) to 25 s (12 atoms, 192 k-points, spin-polarised, light settings) on 4 vCPUs (Intel Xeon), summing to 4.5 min.", "r²SCAN relaxation, 2 runs (6 atoms, 392 k-points, spin-polarised, 6 steps): 9 to 13 s each on 16 vCPUs.", "r²SCAN single point with band energies (6 atoms, 432 k-points, bands at 234 k-points): 19 s on 4 vCPUs (Intel Xeon).", "r²SCAN single point with density of states (6 atoms, 200 k-points, 1,600-point k-mesh for the density of states): 12 s on 4 vCPUs (Intel Xeon).", "r²SCAN+SOC single point with density of states (6 atoms, 200 k-points, 1,600-point k-mesh for the density of states): 12 s on 16 vCPUs (AMD EPYC).", "Together these used 30 vCPU-minutes."]}}